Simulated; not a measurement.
{"formula": "Na4CoO4", "space_group": "P-1", "property": "refractive index and optical absorption", "method": {"name": "r²SCAN+U by independent particles, moved to HSE06's gap, without excitons, local fields, phonons or spin–orbit coupling", "program": "dft", "known_error": "We have no test on magnets, and in our tests on 54 other crystals with direct gaps over 1.2 eV, it missed the refractive index measured below the gap by 3% on average."}, "notes": ["In a magnet one shift for all transitions is crude, and those within an ion's own shell, which colour many such crystals, are missing.", "The onsets share the error of HSE06's gap. In our tests on 44 magnetic insulators of 3d metals, HSE06 missed the measured gap, mostly an edge of absorption, by 0.7 eV on average, and was usually too wide.", "The remaining notes are on the crystal's structure and ground state.", "In our tests on oxides, the gap in r²SCAN with a U missed measured ones by 0.5 eV on average, and was about as often too wide as too narrow.", "r²SCAN+U can choose the wrong magnetic order, or give one to a crystal that really has none."], "values": {"refractive_index_at_long_wavelengths": 1.79, "electronic_permittivity": 3.21, "refractive_index_at_589_nm": 1.88, "refractive_index_at_589_nm_by_polarisation": {"at 53° from c": 1.85, "at 29° from b": 1.89, "at 35° from a": 1.91}, "birefringence_at_long_wavelengths": 0.048, "birefringence_at_589_nm": 0.055, "abbe_number": 10, "onset_of_direct_absorption_at_1_per_μm_eV": 3.35, "onset_above_band_gap_eV": 0.11, "onset_of_direct_absorption_at_10_per_μm_eV": 3.52, "direct_absorption_at_589_nm_per_μm": 0, "efficiency_of_an_ideal_solar_cell_0.5_μm_thick_by_direct_absorption_percent": 2.0}, "structure": {"cell": {"a": 5.656, "b": 5.673, "c": 8.595, "alpha": 71.4, "beta": 80.84, "gamma": 68.28}, "sites": [["Na", "2i", 0.2318, 0.4789, 0.0698], ["Na", "2i", 0.2488, 0.2382, 0.4863], ["Na", "2i", 0.244, 0.6002, 0.6802], ["Na", "2i", 0.2582, 0.0516, 0.8971], ["Co", "2i", 0.2199, 0.843, 0.2543], ["O", "2i", 0.0223, 0.1664, 0.1386], ["O", "2i", 0.0265, 0.6337, 0.3041], ["O", "2i", 0.3539, 0.8458, 0.4279], ["O", "2i", 0.4757, 0.7061, 0.1174]], "relaxed_in": "r²SCAN+U (U = 2.3 eV on Co)", "starting_structure": "a calculated one from the Open Quantum Materials Database"}, "ground_state": {"method": "r²SCAN+U", "program": "dft", "energy_above_hull_meV_per_atom": 0, "magnetic_order": "antiferromagnetic"}, "notes_on_the_results": {"notes": ["Every transition is moved up by 1.31 eV, which makes the least direct gap 3.26 eV, as in HSE06. That is also its band gap, to within 0.02 eV.", "The transition across r²SCAN+U's least direct gap is forbidden or nearly so: its Kane energy 2|p|²/m is under 0.01 eV. No transition at that point up to 3.0 eV higher has a mean Kane energy of 1 eV.", "The polarisations' onsets lie close together: their spread, from where one reaches 1 per μm to where all do, is 0.07 eV.", "Up to 10 eV, the mean ε₂, smoothed, has 5 peaks, of which the lowest in energy and the most prominent are 3.8 at 3.8 eV, 3.2 at 4.4 eV, 2.7 at 5.8 eV and 4.6 at 7.0 eV."]}, "run_times": {"this_property": ["HSE06 single point with band energies (36 atoms, 20 k-points, bands at 6 k-points, spin-polarised): 77 s on 32 vCPUs (AMD EPYC).", "r²SCAN+U single point with independent-particle optics, 2 runs (36 atoms, 84 k-points, spin-polarised): 2.4 min (1 k-point for the optics, 71 empty bands) and 63 min (125 empty bands) on 16 vCPUs (AMD EPYC).", "Together these used 18 vCPU-hours."]}}